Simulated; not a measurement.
{"formula": "CuHgPdO4", "space_group": "Imma", "property": "relaxed structure and formation energy", "method": {"name": "r²SCAN", "program": "dft", "known_error": "On oxides and halides in our tests, it missed measured formation enthalpies by 0.07 eV per atom and volumes by 1% on average. Its competing phases and elements may have used any of our builds. Put on one zero, their energies agreed within 0.13 meV per atom in nine of ten, but about one magnetic run in fifty ended in another state."}, "notes": ["A learned potential took the relaxation's first steps, and DFT finished it. No distortion of lower symmetry was looked for, except any that an order of spins or orbitals brings, so the crystal may be unstable against one.", "The values with spin–orbit coupling rest on a further run, with no atom moved and the spins started along c. All the others leave it out.", "The hull is built from a list of measured and predicted phases of these elements, in the same method. Most of those were relaxed by a learned potential and then loosely by DFT, which in a few left the potential's cell as it was.", "In our tests the cohesive energies of 22 transition metals missed by 0.4 eV per atom on average, and a compound carries its elements' errors in proportion.", "A label such as O1 counts that element's sites, in the structure's order.", "Our list of phases has no other structure of this formula, so none was compared.", "r²SCAN binds monovalent Cu in oxides too weakly against divalent Cu and the metal, by about 0.1 eV for each Cu atom in our test against measurement. So it makes Cu₂O unstable against CuO and Cu, though the real one is stable.", "Its gap is called direct or indirect in the zone of the magnetic cell, which is twice as large as the crystal's primitive cell and folds its bands.", "r²SCAN can choose the wrong magnetic order, or give one to a crystal that really has none."], "caution": "Some of these results are doubtful; see the notes after them.", "structure": {"cell": {"a": 5.717, "b": 6.162, "c": 9.777}, "sites": [["Cu", "4c", 0.25, 0.25, 0.25], ["Hg", "4e", 0, 0.25, 0.6627], ["Pd", "4a", 0, 0, 0], ["O", "8h", 0, 0.0432, 0.2047], ["O", "8i", 0.226, 0.25, 0.9993]], "relaxed_in": "r²SCAN", "before_relaxation": {"source": "a calculated one from the Alexandria database", "space_group": "Imma", "cell": {"a": 5.838, "b": 6.283, "c": 9.872}, "sites": [["Cu", "4c", 0.25, 0.25, 0.25], ["Hg", "4e", 0, 0.25, 0.6627], ["Pd", "4a", 0, 0, 0], ["O", "8h", 0, 0.0486, 0.2066], ["O", "8i", 0.2243, 0.25, 0.9988]]}}, "values": {"formation_energy_eV_per_atom": -0.54, "energy_above_hull_meV_per_atom": 20, "cohesive_energy_eV_per_atom": 3.37, "band_gap_eV": 0.37, "gap_is_direct": false, "least_direct_gap_eV": 0.6, "density_g_per_cm3": 8.38, "volume_Å3_per_atom": 12.3, "magnetic_order": "antiferromagnetic", "kind_of_order_is_decided_in_this_method": true, "net_moment_μB_per_formula_unit": 0.0, "formation_energy_with_spin_orbit_eV_per_atom": -0.543, "band_gap_with_spin_orbit_eV": 0.37, "dimensions_of_bonding": 3, "is_polar": false, "nearest_neighbours_Å": {"Cu–O": 1.97, "Pd–O": 2.01, "Hg–O": 2.22}, "neighbours": {"Cu": "6 O (4 at 1.97 and 2 at 2.46 Å)", "Hg": "4 O (2 at 2.22 and 2 at 2.23 Å) [HgO₄ tetrahedron, angles 89 to 114°]", "Pd": "6 O (4 at 2.01 and 2 at 2.02 Å) [PdO₆ octahedron, angles 80 to 100°]", "O1": "2 Cu at 1.97 Å, 1 Pd at 2.02 Å and 1 Hg at 2.22 Å", "O2": "2 Pd at 2.01 Å (100° apart), 1 Hg at 2.23 Å and 1 Cu at 2.46 Å"}, "shortest_distances_of_other_pairs_Å": {"Cu–Cu": 2.86, "Pd–Pd": 3.08, "Cu–Pd": 3.22, "Hg–Hg": 3.33, "Cu–Hg": 3.5, "Hg–Pd": 3.62}, "lowest_mixture_of_other_formulas": [{"formula": "HgPd3O6", "space_group": "Cmmm", "share_of_atoms": 0.476, "formation_energy_eV_per_atom": -0.548, "structure_is_from": "OQMD"}, {"formula": "Cu2HgO4", "space_group": "I4_1/a", "share_of_atoms": 0.333, "formation_energy_eV_per_atom": -0.562, "structure_is_by_analogy": true}, {"formula": "CuO", "space_group": "C2/c", "share_of_atoms": 0.095, "formation_energy_eV_per_atom": -0.771, "structure_is_from": "the Materials Project"}, {"formula": "HgO", "space_group": "Pnma", "share_of_atoms": 0.095, "formation_energy_eV_per_atom": -0.403, "structure_is_from": "the Materials Project"}], "energy_above_that_mixture_meV_per_atom": 20}, "notes_on_the_results": {"notes": ["Through its 6 O, Cu shares edges with 2 Cu and 4 Pd, and corners with 6 Hg. Through its 4 O, Hg shares corners with 6 Cu and 6 Pd. Through its 6 O, Pd shares edges with 4 Cu and 2 Pd, and corners with 6 Hg.", "The formation energy is relative to fcc Cu, solid Hg, fcc Pd (ferromagnetic in r²SCAN, unlike the real metal; the moments lower that metal by about 10 meV per Pd atom) and O₂ molecules.", "Without a U, the gap in r²SCAN of a compound with moments on an open d shell can be several times too narrow."]}, "run_times": {"relaxation_and_ground_state": ["The learned potential PET-MAD, first guess at the structure, which DFT may not use (14 atoms): 8 s on 4 vCPUs (AMD EPYC).", "r²SCAN single point, 4 runs (14 atoms): from 14 s (5×5×5 k-mesh, light settings) to 23 s (128 k-points, spin-polarised, light settings) on 4 vCPUs (Intel Xeon), summing to 82 s.", "r²SCAN single point, 11 runs (spin-polarised): from 8 s (28 atoms, 64 k-points, light settings) to 63 s (28 atoms, 128 k-points) on 16 vCPUs, summing to 5.3 min.", "r²SCAN relaxation, 2 runs (spin-polarised): 25 s (14 atoms, 240 k-points, 7 steps) and 75 s (28 atoms, 63 k-points, 5 steps) on 16 vCPUs (Intel Xeon).", "r²SCAN single point with band energies, 4 runs (28 atoms, spin-polarised): from 44 s (36 k-points, bands at 12 k-points) to 2.0 min (128 k-points, bands at 118 k-points) on 16 vCPUs (Intel Xeon), summing to 5.2 min.", "r²SCAN+SOC single point with band energies (28 atoms, 36 k-points, bands at 12 k-points): 26 s on 16 vCPUs (AMD EPYC).", "Together these used 3.5 vCPU-hours."]}}